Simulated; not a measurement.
{"formula": "Sr2Pt3Sn4Ge", "space_group": "P-4m2", "property": "Mössbauer parameters", "of": {"nucleus": "119Sn"}, "method": {"name": "r²SCAN", "program": "dft", "known_error": "In our tests its isomer shifts missed 27 measured ones by 0.12 mm/s on average, and its splittings were typically a quarter off, and too large for tin(II)."}, "notes": ["The parameters are for atoms at rest. Velocities are for the γ ray of 23.87 keV. The splitting has the sign of eQVzz, for the excited level's tabulated quadrupole moment Q of −132 mb (Stone, IAEA, INDC(NDS)-0833, 2021). A site's number counts its element's sites in the structure's order.", "The isomer shift is against CaSnO₃ or SnO₂, from the density at the nucleus by a straight line that is fitted to the measured shifts of 27 sites. How well it ranks similar crystals hasn't been tested.", "Spin–orbit coupling is left out, which can move the gradients at and beside Pt and Sn. In our tests it moved some heavy elements' by next to nothing, and Bi's in Bi₂Se₃ by over half."], "values": {"sites": {"Sn1": {"isomer_shift_mm_per_s": 1.69, "quadrupole_splitting_mm_per_s": 0.77, "Vzz_1e21_V_per_m2": -9.26, "asymmetry": 0, "Vzz_axis": "along c"}, "Sn2": {"isomer_shift_mm_per_s": 1.71, "quadrupole_splitting_mm_per_s": 0.66, "Vzz_1e21_V_per_m2": -7.91, "asymmetry": 0, "Vzz_axis": "along c"}, "Sn3": {"isomer_shift_mm_per_s": 1.89, "quadrupole_splitting_mm_per_s": -1.0, "Vzz_1e21_V_per_m2": 12.0, "asymmetry": 0.05, "Vzz_axis": "at right angles to c"}}, "mean_isomer_shift_mm_per_s": 1.79}, "structure": {"cell": {"a": 4.7, "c": 10.738}, "sites": [["Sr", "2g", 0, 0.5, 0.2456], ["Pt", "1a", 0, 0, 0], ["Pt", "2g", 0, 0.5, 0.6225], ["Sn", "1c", 0.5, 0.5, 0.5], ["Sn", "1d", 0, 0, 0.5], ["Sn", "2g", 0, 0.5, 0.8673], ["Ge", "1b", 0.5, 0.5, 0]], "relaxed_in": "r²SCAN", "starting_structure": "a calculated one from the Alexandria database"}, "ground_state": {"method": "r²SCAN", "program": "dft", "energy_above_hull_meV_per_atom": 43, "magnetic_order": "none"}, "notes_on_the_results": {"notes": ["By Löwdin's projections, Sn1's valence shell holds 1.37 s and 2.72 p electrons, of which the p orbital along the axis of Vzz holds 1.03 electrons, and the two across it 0.85 each on average; Sn2's valence shell holds 1.38 s and 2.71 p electrons, of which the p orbital along the axis of Vzz holds 1.01 electrons, and the two across it 0.85 each on average; Sn3's valence shell holds 1.35 s and 2.68 p electrons, of which the p orbital along the axis of Vzz holds 0.78 electrons, and the two across it 0.95 each on average. These counts move charge from anions to cations, so they compare only between sites with like neighbours, and to about 0.03 electron. In our tests an imbalance of under 0.2 electron followed the gradient poorly. In a few test crystals an s electron was worth about +3.6 mm/s of shift, and a p electron −0.4."]}, "run_times": {"this_property": ["r²SCAN single point with electric field gradients (10 atoms, 1,620 k-points): 29 s on 16 vCPUs (AMD EPYC).", "r²SCAN single point with electric field gradients (10 atoms, 768 k-points): 49 s on 4 vCPUs (AMD EPYC).", "r²SCAN single point (10 atoms, 384 k-points): 43 s on 4 vCPUs (AMD EPYC).", "Together these used 14 vCPU-minutes."]}}